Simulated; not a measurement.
{"formula": "Cs2AuHgCl", "space_group": "P4/nmm", "property": "Bader charges", "method": {"name": "r²SCAN+rVV10, with Bader's analysis of the density", "program": "our DFT code", "known_error": "In our tests on over 100 crystals, our DFT code's and VASP's mean charges of an element differed by 0.01 e in the median, and by about 0.3 e at most, in perchlorates, where our DFT code's match a calculation with all the electrons."}, "notes": ["Sites are numbered by element in the order of the structure's list, and are given only where an element's atoms differ by 0.05 e or more.", "A Bader charge is not an oxidation state: in a salt it's usually smaller, and in an alloy it also counts how the atoms share the space.", "Our own script averages the atoms' charges, and gives any maximum of the density on a bond between two like atoms of a non-metal or metalloid to those atoms.", "The values leave out spin–orbit coupling.", "The remaining notes are on the crystal's structure and ground state.", "Without spin–orbit coupling, a narrow gap in r²SCAN+rVV10 of a compound of Sb, Te, Hg or Tl can be too wide as well as too narrow.", "With spin–orbit coupling a gap in r²SCAN+rVV10 is usually too narrow, so it needn't be nearer the real one than the gap without."], "structure": {"origin_choice": 2, "cell": {"a": 4.909, "c": 15.456}, "sites": [["Cs", "2c", 0.25, 0.25, 0.1807], ["Cs", "2c", 0.25, 0.25, 0.6201], ["Au", "2c", 0.25, 0.25, 0.8869], ["Hg", "2a", 0.75, 0.25, 0], ["Cl", "2c", 0.25, 0.25, 0.3992]], "relaxed_in": "r²SCAN+rVV10", "starting_structure": "a calculated one from the Alexandria database"}, "values": {"mean_charges_e": {"Cs": 0.79, "Au": -0.72, "Hg": -0.01, "Cl": -0.85}, "charges_of_unlike_sites_e": {"Cs1": 0.75, "Cs2": 0.84}, "mean_basin_volumes_Å3": {"Cs": 39.7, "Au": 37.0, "Hg": 26.9, "Cl": 39.4}}, "ground_state": {"method": "r²SCAN+rVV10", "program": "our DFT code", "energy_above_hull_meV_per_atom": 51, "magnetic_order": "none"}, "run_times": {"this_property": ["Our DFT code, r²SCAN+rVV10 single point with Bader charges (10 atoms, 128 k-points): 33 s on 4 vCPUs (Intel Xeon)."]}}